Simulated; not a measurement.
{"formula": "RbSmO2", "space_group": "R-3m", "property": "point defect", "of": {"defect": "interstitial H"}, "method": {"name": "r²SCAN supercell at one k-point, searched from several starting structures in PBEsol, corrected for its size, and set against HSE06's band edges", "program": "VASP 6.6.1, with our DFT code for the band edges and the permittivity, and pydefect 0.10.1 for the correction", "known_error": "Hydrogen's levels were 0.07 eV from measured ones on average in eight semiconductors, though in wide gaps it came out deep where a shallow state is also seen; formation energies were 0.5 eV off for Schottky and Frenkel pairs, nearly all in halides, and a like calculation of neutral oxygen vacancies was 0.8 eV off."}, "notes": ["Charges from +1 to −1 were calculated, in a supercell of 48 atoms whose images lie 9.9 Å apart. There, at one mean-value k-point, away from Γ, VASP relaxed ten defect structures with PBEsol, and then, with r²SCAN, the best at each charge that the defect held. A relaxation stops, often at its first step in the second functional, once it is predicted to gain under 4 meV more in the first or 8 meV in the second, and that gain is counted. One that runs out of steps may have up to 50 meV left. The size correction (after Kumagai and Oba) uses a static permittivity of 10.3 to 19.0 by axis.", "Aligned by the mean electrostatic potential, HSE06's valence-band top lies 0.72 eV below r²SCAN's, and its conduction-band bottom 0.28 eV above r²SCAN's, whose gap is 3.93 eV with the supercell's settings. The 4f electrons of Sm are held in the core, so any band edge, level or trapping that they would bring is left out. Unless it is said below, a deep level stays put while those edges move, so its depth changes by that edge's shift.", "Only its likeliest places were calculated, so a lower one may have been missed. Only the nearest neighbours are listed, so longer bonds may be left out. HSE06 often makes so wide a gap too narrow, by a few tenths of an eV or, in the widest, by over 2 eV, so levels may lie further from one edge or both than is given, and one just inside the true gap may be missed. The edges' error also passes into the formation energies of charged states, and of those with a shallow or localised carrier.", "The remaining notes are on the crystal's structure and ground state.", "Sm is calculated as trivalent, with its 4f electrons held in the core, so their moment and levels are left out. Its PAW file is pslibrary's, regenerated with an added f projector that was set by agreement with VASP.", "Sm's empty 4f level may really lie below the conduction band, and narrow the gap.", "The gap in r²SCAN is usually too narrow, unless a real 4f level lies inside it."], "caution": "Some of these results are doubtful; see the notes after them.", "structure": {"cell": {"a": 3.582, "c": 19.619}, "sites": [["Rb", "3a", 0, 0, 0], ["Sm", "3b", 0, 0, 0.5], ["O", "6c", 0, 0, 0.2267]], "relaxed_in": "r²SCAN", "starting_structure": "a measured one from the Crystallography Open Database"}, "values": {"host_band_gap_eV": 4.93, "stable_charges": [1, -1], "transition_levels": [{"charges": "+1/-1", "above_valence_band_eV": 3.53, "below_conduction_band_eV": 1.4}], "formation_energy_with_fermi_level_at_valence_band_top_eV": {"+1": -1.57, "-1": 5.49}, "formation_energy_with_fermi_level_in_mid_gap_eV": 0.89, "growth_for_these_energies": {"favours_the_defect": "most", "chemical_potentials_from_elements_at_0_K_eV": {"H": -0.71}, "in_equilibrium_with": ["H₂ gas at 1000 K and 1 bar"]}}, "ground_state": {"method": "r²SCAN", "program": "our DFT code", "energy_above_hull_meV_per_atom": 0, "magnetic_order_without_4f_moments": "none"}, "notes_on_the_results": {"notes": ["The level (+1/−1) takes more than one electron at once (negative U), and there the charge 0 lies 0.51 eV higher with its electron self-trapped (and its self-interaction taken out).", "At a charge of +1, it has 1 O at 0.96 Å. At a charge of −1, it has 1 Sm at 2.11 Å, 3 Rb at 2.36 Å and 3 O at 2.56 Å.", "These further numbers aren't settled. The distortion that traps the electron costs 2.34 eV, so that its light would peak at 1.71 eV.", "With the Fermi level at the valence-band top, the formation energy is 2.47 eV at a charge of 0. By these runs that charge is never stable.", "H₂ is taken as no richer than at 1000 K and 1 bar, and all else is at 0 K. Steam and hydrogen's other gaseous compounds are counted only as solids at 0 K, so in a crystal that hydrogen reduces easily the true formation energy is higher. With the Fermi level less than 1.57 eV above the valence-band top its energy is below zero, so it would form until it had pushed the Fermi level back.", "Another form of this crystal is 1 meV per atom lower, so this one may be unstable to a distortion that this supercell can't hold."]}, "run_times": {"this_property": ["Our DFT code, r²SCAN single point (4 atoms, 196 k-points): 5 s on 4 vCPUs (Intel Xeon).", "Our DFT code, HSE06 single point with band energies (4 atoms, 81 k-points, bands at 3 k-points): 22 s on 16 vCPUs (Intel Xeon).", "Our DFT code, r²SCAN single point with band energies (4 atoms, 256 k-points, bands at 4 k-points): 4 s on 4 vCPUs (Intel Xeon).", "Our DFT code, r²SCAN DFPT Γ-point phonons, permittivity and Born charges with their ground state (4 atoms, 196 k-points, 256-point k-mesh for the field's response in a reduced basis, 672-point k-mesh for the sum of the electric susceptibility): 3.6 min on 4 vCPUs (Intel Xeon).", "pydefect, finite-size charge corrections, 15 runs: 2 to 3 s each on 4 vCPUs, summing to 33 s.", "Its runs, timed or not, include those on the perfect crystal, and any on an element, but not those behind its hull of competing phases."]}}